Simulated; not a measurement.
{"formula": "Cd4TeSe3", "space_group": "R3m", "property": "second-order optical susceptibility", "method": {"name": "r²SCAN perturbation theory to third order, for the electrons at low frequency with the ions held, on the structure from r²SCAN+rVV10", "program": "The DFT code, with our own scripts for the figures over directions", "known_error": "The error of these figures isn't known, since our tests against measurement counted no such run."}, "notes": ["The response has local fields but no excitons, and keeps r²SCAN's own gap, which is about 0.5 eV on its k-mesh, though a mesh can miss the band edges.", "If spin–orbit coupling, which this response leaves out, makes the real gap narrower than r²SCAN's is without it, the electrons' response is probably larger, and if it closes or inverts the gap these values don't hold.", "The remaining notes are on the crystal's structure and ground state.", "The ground state's two gaps alone don't show whether spin–orbit coupling has inverted the bands.", "With spin–orbit coupling a gap in r²SCAN+rVV10 is usually too narrow, unless the bands are inverted, so it needn't be nearer the real one than the gap without."], "caution": "Some of these results are doubtful; see the notes after them.", "structure": {"cell": {"a": 4.388, "c": 42.991}, "sites": [["Cd", "3a", 0, 0, 0], ["Cd", "3a", 0, 0, 0.2419], ["Cd", "3a", 0, 0, 0.4943], ["Cd", "3a", 0, 0, 0.747], ["Te", "3a", 0, 0, 0.3074], ["Se", "3a", 0, 0, 0.0612], ["Se", "3a", 0, 0, 0.5559], ["Se", "3a", 0, 0, 0.8085]], "relaxed_in": "r²SCAN+rVV10", "starting_structure": "a calculated one from the Alexandria database"}, "values": {"powder_d_pm_per_V": null, "largest_d_with_pump_and_harmonic_polarised_alike_pm_per_V": null}, "ground_state": {"method": "r²SCAN+rVV10", "program": "dft", "energy_above_hull_meV_per_atom": 14, "magnetic_order": "none"}, "notes_on_the_results": {"notes": ["This run failed a check, so its figures are only in these notes, as calculated, and aren't given as values. In r²SCAN+rVV10 the least direct gap is only 0.48 eV, under our limit of 0.7 eV, below which a response of third order depends strongly on the gap, and may not be converged.", "d = χ⁽²⁾/2 in pm/V, with x along a and z along c: d₃₃ = +60.9, d₂₂ = +36.1, d₃₁ = −11.0, and symmetry gives the rest.", "Kurtz and Perry's root mean square over orientations, as for a powder, is 35.2 pm/V. With the pump and its harmonic polarised alike, d reaches 60.9 pm/V, along c.", "The electrons' refractive index at low frequency is 2.642 for light polarised across c and 2.624 along it. Miller's ratio, the powder's d over the cube of the mean susceptibility of 5.95, is 0.167 pm/V. The run bounds its own numerical error at 0.03 pm/V in an entry of d.", "The remaining notes are on the crystal's structure and ground state.", "Another structure of this formula, one from the Materials Project in space group Pmm2, lies 6 meV per atom below the crystal.", "In r²SCAN+rVV10, a gap as narrow as this crystal's is often half the real one, or less."]}, "run_times": {"this_property": ["r²SCAN DFPT Raman tensors and χ⁽²⁾ with their ground state (8 atoms, 49 k-points, 392-point k-mesh for the density and further k-points of its own for the field's response): 7.6 min on 16 vCPUs (AMD EPYC)."]}}